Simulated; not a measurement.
{"formula": "FeNi", "space_group": "Pmmn", "property": "relaxed structure and formation energy", "method": {"name": "r²SCAN", "program": "dft", "known_error": "On magnetic metals in our tests, it missed measured formation enthalpies by 0.08 eV per atom and volumes by 2% on average. Its competing phases and elements may have used any of our builds. Put on one zero, their energies agreed within 0.13 meV per atom in nine of ten, but about one magnetic run in fifty ended in another state."}, "notes": ["A learned potential took the relaxation's first steps, and DFT finished it. No distortion of lower symmetry was looked for, except any that an order of spins or orbitals brings, so the crystal may be unstable against one.", "The hull is built from a list of measured and predicted phases of these elements, in the same method. Most of those were relaxed by a learned potential and then loosely by DFT, which in a few left the potential's cell as it was.", "In our tests the cohesive energies of 22 transition metals missed by 0.4 eV per atom on average, and a compound carries its elements' errors in proportion.", "The states at the Fermi level are averaged over about 0.1 eV.", "The formation energy is relative to ferromagnetic bcc Fe and ferromagnetic fcc Ni.", "r²SCAN puts the magnetic metals Cr, Fe and Co too low in energy beside many of their compounds, so one that has been made can seem unstable, most of all where that element is among its competing phases. In our tests, the formation energies of CoSb, Co₂P, Zr₂Co, HfCo₂, FeGe, FeSi and Cr₃Si lay about 0.1 to 0.2 eV per atom above measured ones, but those of Pt's alloys with Cr or Fe (CrPt₃, FePt, FePt₃ and Fe₃Pt) lay about as far below.", "r²SCAN can give a metal moments that are too large, or that the real one lacks, and can choose the wrong order."], "values": {"formation_energy_eV_per_atom": -0.043, "energy_above_hull_meV_per_atom": 62, "cohesive_energy_eV_per_atom": 4.7, "band_gap_eV": 0.0, "states_at_fermi_level_per_eV_per_atom": 0.68, "unenhanced_sommerfeld_coefficient_mJ_per_K2_per_mol_of_atoms": 1.61, "density_g_per_cm3": 8.45, "volume_Å3_per_atom": 11.25, "magnetic_order": "ferromagnetic", "kind_of_order_is_decided_in_this_method": true, "net_moment_μB_per_formula_unit": 3.54, "dimensions_of_bonding": 3, "is_polar": false, "nearest_neighbours_Å": {"Fe–Ni": 2.44}, "neighbours": {"Fe": "6 Ni (4 at 2.44, 1 at 2.58 and 1 at 2.70 Å) and 6 Fe (4 at 2.54 and 2 at 2.60 Å) [cuboctahedron]", "Ni": "6 Fe (4 at 2.44, 1 at 2.58 and 1 at 2.70 Å) and 6 Ni (4 at 2.48 and 2 at 2.60 Å) [cuboctahedron]"}, "lowest_mixture_of_other_formulas": [{"formula": "FeNi3", "space_group": "Pm-3m", "share_of_atoms": 0.609, "formation_energy_eV_per_atom": -0.13, "structure_is_from": "the Materials Project"}, {"formula": "Fe8Ni", "space_group": "I4/mmm", "share_of_atoms": 0.391, "formation_energy_eV_per_atom": -0.044, "structure_is_from": "Alexandria"}], "energy_above_that_mixture_meV_per_atom": 54}, "measured": ["Measured on FeNi (tetrataenite, P4/mmm): density 8.28 g/cm³.", "Measured on Fe0.5Ni0.5 (alloy, Fm-3m): saturation moment per atom 1.69 μB (experimental value quoted from Swartzendruber et al.).", "Measured on FeNi (alloy, Fm-3m): saturation moment per atom 1.64 μB (magnetic induction).", "Measured on Fe0.5Ni0.5 (alloy, Fm-3m): saturation moment per atom 1.65 μB (magnetisation).", "Measured on FeNi (P4/mmm): volume 11.49 Å³/atom (diffraction)."], "structure": {"origin_choice": 2, "cell": {"a": 2.602, "b": 3.275, "c": 5.281}, "sites": [["Fe", "2a", 0.25, 0.25, 0.1371], ["Ni", "2a", 0.25, 0.25, 0.6261]], "relaxed_in": "r²SCAN", "before_relaxation": {"source": "a calculated one from the Alexandria database", "space_group": "Pmmn", "origin_choice": 2, "cell": {"a": 2.537, "b": 3.46, "c": 5.162}, "sites": [["Fe", "2a", 0.25, 0.25, 0.135], ["Ni", "2a", 0.25, 0.25, 0.627]]}}, "notes_on_the_results": {"notes": ["The crystal lies 62 meV per atom above another structure of this formula, a measured one (COD 9010017) in space group P4/mmm. That structure has a formation energy of −0.105 eV per atom and 11.2 Å³ per atom, and is listed with 2 atoms in its primitive cell. On its own mesh of k-points, that structure's gap is zero in r²SCAN."]}, "run_times": {"relaxation_and_ground_state": ["The learned potential PET-OMat, first guess at the structure, which DFT may not use (4 atoms): 7 s on 4 vCPUs (Intel Xeon).", "r²SCAN single point, 12 runs: from 6 s (4 atoms, 210 k-points, spin-polarised) to 18 s (4 atoms, 990 k-points, spin-polarised, light settings) on 4 vCPUs (AMD EPYC), summing to 2.6 min.", "r²SCAN single point, 7 runs (spin-polarised, light settings): from 8 s (8 atoms, 480 k-points) to 20 s (16 atoms, 252 k-points) on 16 vCPUs (AMD EPYC), summing to 75 s.", "r²SCAN relaxation, 7 runs (spin-polarised): from 12 s (4 atoms, 864 k-points, 7 steps) to 41 s (4 atoms, 4,760 k-points, 6 steps) on 16 vCPUs (AMD EPYC), summing to 2.3 min.", "r²SCAN single point with band energies (4 atoms, 4,536 k-points, bands at 735 k-points, spin-polarised): 17 s on 16 vCPUs (AMD EPYC).", "Together these used 72 vCPU-minutes."]}}